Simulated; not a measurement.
{"material": "amorphous Ti₆₅Pb₁₉Nb₁₆ oxide", "nominal_atomic_percent": {"Nb": 5.54, "O": 65.4, "Pb": 6.57, "Ti": 22.49}, "how_its_cells_were_made": "The learned potential PET-MAD-S 1.6 cooled 6 melts of about 100 atoms (starting temperature 2900 to 3800 K) at 65 to 83 K/ps, with its pressure corrected to DFT's, to 45% of their starting temperature, and then to 300 K in a few ps. VASP, in r²SCAN+rVV10 without spin, then relaxed each glass's atoms and volume at 0 K. Springs kept the hot anions from pairing. So fast a quench leaves more disorder than a real glass has, and the composition may really crystallise or unmix.", "cells": 6, "density": {"method": "The volume that VASP's r²SCAN+rVV10 gave after the learned potential's quench.", "known_error": "It was 4% from the measured density (root mean square) in 45 oxide glasses and dense films.", "g_per_cm3": 5.14}, "thermal_conductivity": {"method": "Calculated by the harmonic theory of Allen and Feldman, in r²SCAN+rVV10 without spin, by our plane-wave PAW DFT code. That relaxed each cell's atoms again at its volume, to 0.003 eV/Å, and found its force constants by perturbation theory, at 500 eV and Γ. They were interpolated to 4×4×4 wavevectors, with the long-ranged forces of the Born charges. A mode's diffusivity sums its couplings to the others by the heat flux, and we gave that sum's delta function a Gaussian's standard deviation of 1.1 meV, which is four spacings of the lower half of the modes. The modes have Bose–Einstein statistics, and the structure is frozen at every temperature. Anharmonicity, the long free paths of sound waves, any electrons' heat and a film's interfaces are left out.", "known_error": "It usually reads low, and it failed its check on films. For about 55 bulk oxide glasses at room temperature, it gave a median 0.8 of the measured value, and 0.65 to 1.1 for eight in ten. About a quarter of those were measured as diffusivities, which we multiplied by our own heat capacities. For 19 oxide and nitride films the median was 0.8 too, but that range was 0.5 to 1.6, and it predicted the changes between one laboratory's films no better than assuming none. In–Zn and In–Ga–Zn oxides read 0.45 to 0.75, and no oxide of Hf or Zr could be checked. Other temperatures are nearly unchecked, and the cold values can be much lower still, as Si₃N₄'s was at 100 K.", "numerical_tests": "In tests on three to fourteen oxide cells each, other k-points, a higher cutoff or HSE06 moved the value at 300 K by under 2%. Twice the atoms moved Al₂O₃'s by 2%, and SiO₂'s by −1 ± 8%. VASP's force constants, with our own sum, agreed within 3% in two cells.", "cautions": ["Some of these results are doubtful; see the notes after them."], "at_300_k_w_per_m_k": 0.873, "its_standard_error_over_the_cells": 0.03, "by_cell_at_300_k_w_per_m_k": {"1": 0.868, "2": 0.831, "3": 0.874, "4": 0.965, "5": 0.768, "6": 0.931}, "thermal_diffusivity_at_300_k_mm2_per_s": 0.361, "by_temperature_w_per_m_k": {"100 K": 0.401, "150 K": 0.581, "200 K": 0.712, "250 K": 0.806, "300 K": 0.873, "400 K": 0.957, "500 K": 1.0, "600 K": 1.03}, "notes_on_the_results": {"cautions": ["In cell 5, some interpolated modes away from Γ are imaginary, and are left out."]}}, "minimum_thermal_conductivity": {"method": "Cahill and Pohl's formula, for comparison, with the speeds of sound from Voigt's averages of VASP's r²SCAN+rVV10 elastic constants. For those a learned potential proposed how the ions follow a strain.", "known_error": "For about 75 oxides and nitrides, the value at 300 K was a median 1.0 times the measured one, and 0.7 to 1.6 for eight in ten. Such cells' Young's moduli average about a fifth under the measured ones, so the speeds are probably a tenth low.", "longitudinal_and_transverse_speeds_km_per_s": [4.93, 2.59], "at_300_k_w_per_m_k": 0.92, "at_high_temperature_w_per_m_k": 1.0}, "thermodynamics": {"method": "Our harmonic sums over the same r²SCAN+rVV10 modes of our DFT code, at constant volume.", "known_error": "They weren't checked against measurements. They leave out anharmonicity, expansion, the glass transition and the configurational entropy.", "heat_capacity_j_per_g_k": {"100 K": 0.195, "150 K": 0.293, "200 K": 0.37, "250 K": 0.428, "300 K": 0.47, "400 K": 0.525, "500 K": 0.556, "600 K": 0.575}, "vibrational_entropy_at_300_k_j_per_k_and_mole_of_atoms": 20.2, "zero_point_energy_mev_per_atom": 69.1}, "vibrations": {"method": "Our sums over the same harmonic r²SCAN+rVV10 modes and Allen–Feldman diffusivities of our DFT code, with the cells pooled. A participation ratio is 1 where all atoms share a mode's energy equally.", "known_error": "They weren't checked against measurements. In four cells of various glasses, VASP's wavenumbers agreed within about 5 cm⁻¹ (root mean square). So small a cell describes the lowest band poorly, and overstates a localised mode's participation ratio.", "columns": ["per cent of the modes", "their mean diffusivity in mm²/s", "per cent of the conductivity at 300 K", "their mean participation ratio at Γ", "per cent of the infrared intensity at Γ, by the Born charges of every cell"], "by_wavenumber_per_cm": {"0 to 50": [3.3, 0.442, 5.3, 0.06, 0.4], "50 to 100": [7.5, 0.365, 10.0, 0.18, 1.3], "100 to 150": [7.3, 0.448, 11.8, 0.41, 2.2], "150 to 200": [8.1, 0.423, 11.9, 0.45, 3.8], "200 to 250": [9.0, 0.407, 12.2, 0.45, 6.0], "250 to 300": [8.9, 0.387, 11.0, 0.44, 8.0], "300 to 350": [8.0, 0.359, 8.7, 0.44, 10.2], "350 to 400": [6.9, 0.334, 6.6, 0.41, 8.8], "400 to 450": [6.7, 0.29, 5.2, 0.38, 8.7], "450 to 500": [6.3, 0.275, 4.2, 0.34, 9.8], "500 to 550": [5.6, 0.274, 3.4, 0.33, 11.4], "550 to 600": [4.9, 0.287, 2.9, 0.31, 9.0], "600 to 650": [4.5, 0.275, 2.3, 0.28, 8.1], "650 to 700": [3.1, 0.257, 1.3, 0.25, 4.6], "700 to 750": [2.0, 0.288, 0.8, 0.27, 2.1], "750 to 800": [2.7, 0.307, 1.1, 0.27, 1.7], "800 to 850": [2.8, 0.248, 0.8, 0.19, 1.6], "850 to 900": [1.7, 0.211, 0.4, 0.13, 1.6], "900 to 950": [0.7, 0.142, 0.1, 0.07, 0.5]}}, "dielectric_response": {"method": "Perturbation theory in r²SCAN+rVV10 by our DFT code, on a shifted 2×2×2 mesh, with the ions' part from the harmonic modes at Γ. One soft mode can dominate that part in a cell, so these are medians over every cell.", "known_error": "These weren't themselves checked against measurements. In 356 oxide cells both constants were a median 2% above those of a method in VASP, whose static constant erred by about 25% against measured oxides. That one was 1.6 to 1.8 times too high for five of nine films with much La or Zr, and only 0.4 to 0.6 of the four highest measured constants, those of Nb₂O₅, SrTa₂O₆, LaLuO₃ and a bismuth borate.", "electronic_dielectric_constant": 5.37, "static_dielectric_constant": 33.3, "mean_born_charges_e": {"Nb": 6.04, "O": -2.66, "Pb": 3.46, "Ti": 5.22}}, "run_times": ["r²SCAN+rVV10 relaxation, perturbation theory with a field and Allen–Feldman sums in our DFT code, 6 runs (97 to 104 atoms): 591 to 732 s each on 16 vCPUs (AMD EPYC)."]}